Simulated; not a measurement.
{"formula": "Gd", "space_group": "Fm-3m", "property": "optical response and colour of a metal", "method": {"name": "r²SCAN", "program": "dft", "known_error": "In our tests on 21 metals, its reflectance near 633 nm missed the measured one by 4 percentage points in the median, but by 19 to 28 in copper, TiN and AuAl₂, and in an earlier test by 38 in VN."}, "notes": ["The spectrum is that of independent particles, without local fields or spin–orbit coupling. The free electrons' damping isn't calculated, but taken as 0.1 eV. The transitions between bands are smeared by 0.1 eV, and their lifetimes, which would smooth peaks and dips, are left out.", "A reflectance is a flat surface's at normal incidence, and the colour is that of its mirror reflection in daylight. They and ε are means over polarisations. The film is free-standing and has that mean ε, and the sunlight is AM1.5G. The sphere is far smaller than the wavelength, and a value for a range is a mean over photon energy.", "The lowest plasmon is taken as the first energy at which ε₁ rises through zero with an ε₂ under 2, or under 5 if that zero is sharp. The strongest peak of energy loss can lie far higher. Over 8 eV ε₁ often grazes zero, so the plasmon can be many eV wide, and another zero could have counted. Its energy hasn't been tested against measurement.", "The remaining notes are on the crystal's structure and ground state.", "r²SCAN can choose the wrong magnetic order in a metal."], "caution": "Some of these results are doubtful; see the notes after them.", "structure": {"cell": {"a": 5.184}, "sites": [["Gd", "4a", 0, 0, 0]], "relaxed_in": "r²SCAN", "starting_structure": "a calculated one from the Materials Project"}, "values": {"unscreened_plasma_energy_of_free_electrons_eV": 2.83, "polarisation_of_plasmon_and_onset": "in the direction in which the crystal conducts best", "lowest_plasmon_eV": 11.62, "interband_onset_eV": null, "reflectance_percent": {"450 nm": 45, "550 nm": 47, "633 nm": 46, "650 nm": 46}, "permittivity_at_633_nm": {"ε1": 1.2, "ε2": 14}, "interband_ε2": {"0.5 eV": 32, "0.75 eV": 24, "1 eV": 21, "1.25 eV": 24, "1.5 eV": 18, "2 eV": 14, "3 eV": 11, "5 eV": 4.0}, "colour_CIELAB": {"L*": 74, "a*": -1, "b*": 1, "C*": 1}, "sunlight_absorbed_by_an_opaque_piece_percent": 49, "daylight_through_a_10_nm_film_percent": 32, "width_of_hyperbolic_range_eV": null, "absorption_of_a_small_sphere_in_water_um2_per_um3": {"400 to 700 nm": 19, "700 to 1350 nm": 6.8}, "mean_interband_ε2_from_800_to_2500_nm": 23}, "ground_state": {"method": "r²SCAN", "program": "dft", "energy_above_hull_meV_per_atom": 64, "magnetic_order": "antiferromagnetic"}, "notes_on_the_results": {"notes": ["The free electrons' plasma energy is 2.83 eV (3.3 at 36° from c, 3.3 at 40° from b and 1.6 at 55° from c). The plasmon is given for light polarised in the direction in which the crystal conducts best. That polarisation's ε₁ first rises through zero at 0.87 eV, but with an ε₂ of 18 that is too damped to count as a plasmon. The lowest zero that is sharp, or has little loss, is the plasmon at 11.62 eV.", "Up to 8 eV, the mean ε₂ of the transitions between bands has a local peak of 3.4 at 7.0 eV. For light polarised in the direction in which the crystal conducts best, the ε₂ of the transitions between bands is already over 1 at 0.3 eV, the lowest energy that is looked at, so no onset is given. A clear window, in which it stays under 1 just above the plasmon, is looked for only where the plasmon lies under 5 eV.", "The absorption of a small sphere of it in water has no strong, clear peak between 0.5 and 5 eV, but rises to 115 μm² per μm³ by 5 eV. The sphere's plasmon needs ε₁ near −3.5 and a small ε₂.", "From 0.3 eV, the lowest energy that is looked at, to 0.86 eV, ε₁ is negative for one polarisation and positive for another, and that is the widest of several such stretches. But to count as hyperbolic it has to be larger in size than ε₂ in both, and no such range is 0.05 eV wide. Within that stretch it comes nearest at 0.39 eV, where ε is −52 + 58i at 35° from b and 23 + 52i at 55° from c.", "These are the figures of the magnetic order that is given, and can change much with that order. The plasma energy and colour can be far off if the moments are false. Its magnetic order, with its orbitals, has less symmetry than the structure, and so adds to any difference between polarisations. Domains, or warmth, would average that part out. r²SCAN misplaces the f levels of Gd, so the transitions from or to them are unreliable.", "The order of its spins splits polarisations that the structure makes alike, so its contrast between polarisations and any hyperbolic range may owe something to that order, and aren't given as values.", "The remaining notes are on the crystal's structure and ground state.", "Another structure of this formula, a measured one (COD 9010991) in space group P6_3/mmc, lies 64 meV per atom below the crystal.", "In its magnetic order, a distortion strains the crystal by up to 0.5% and shifts atoms by up to 0.08 Å, which is averaged out in the structure that is given."]}, "run_times": {"this_property": ["r²SCAN single point with independent-particle optics (4 atoms, 2,000 k-points, 124 bands, k·p interpolation between the k-points, spin-polarised): 81 s on 16 vCPUs (AMD EPYC)."]}}